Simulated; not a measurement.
{"series": "Core levels after adsorption of the methylchlorosilanes on bare amorphous InGaZnO₄", "what_changes": "the number of Cl", "about": "These values are gathered from the members' own records, and the series may have further members that aren't given here. A pair of members is compared in the methods that have both. The methods disagree on it if two put it in opposite orders, each by more than any stated margin, and it's otherwise too close to tell if one is within that margin. Signs are counted likewise. A percentage is null where the mean size is within the margin. Agreement between methods doesn't show that they're right.", "quantities": [{"quantity": "Si 2p3/2 binding energy from the clean face's vacuum level, in eV", "methods_and_checks": ["Plane-wave PAW DFT in VASP 6.6.1, as the difference of total energies with and without a core hole, corrected on a surface for the hole's periodic images. Each functional takes the same structure, which r²SCAN+rVV10 in our DFT code relaxed, mostly from a learned potential's proposal. Each element's binding energies are tied to one measured line, so the functionals' agreement on their size shows little, and it's their changes between members that test them. The runs have a frozen core, and on our test molecules r²SCAN's 2p shifts of Al, Si, P and S were on average 6 to 7% larger than all-electron PySCF's, by up to 0.6 eV, and some metals' were off by as large a share or more. A small shift whose initial- and final-state parts nearly cancel can be off by a larger one. A member with unlike atoms of an element gives the sort that its note names. Unless the quantity names an element, that atom can be of another element from one member to the next, as the one that binds comes first. Outside metals each face has its own zero, its vacuum level, so a change of binding energy between faces includes that of their potentials, and spectra wouldn't show it as it stands. Members can differ in their site and coverage, and their own records have the known errors."], "members": [{"member": "SiMe4", "note": "2p3/2 of Si in SiMe4 (which has no bond to the surface), bonded to 4 C; its sort is unchecked against measurements", "r²SCAN": 106.19, "HSE06": 106.24, "PBEsol": 106.11}, {"member": "SiMe3Cl", "note": "2p3/2 of Si in SiMe3Cl, bonded to 3 C and Cl; its sort is unchecked against measurements", "r²SCAN": 107.48, "HSE06": 107.57, "PBEsol": 107.35}, {"member": "SiCl4", "note": "2p3/2 of Si in SiCl4, bonded to 4 Cl, and to O of the surface; its sort is unchecked against measurements", "r²SCAN": 109.31, "HSE06": 109.47, "PBEsol": 108.99}], "agreement": {"margin": 0.1, "all methods": {"on_each_member's_sign": {"agree": 3, "disagree": 0}, "on_each_pair's_order": {"agree": 3, "disagree": 0}}, "HSE06 against r²SCAN": {"on_each_member's_sign": {"agree": 3, "disagree": 0}, "on_each_pair's_order": {"agree": 3, "disagree": 0}, "mean_difference": 0.1, "mean_absolute_difference_as_percent_of_the_mean_size": 0.1, "mean_absolute_difference_in_changes_between_members_as_percent_of_their_mean_size": 3.5}, "PBEsol against r²SCAN": {"on_each_member's_sign": {"agree": 3, "disagree": 0}, "on_each_pair's_order": {"agree": 3, "disagree": 0}, "mean_difference": -0.177, "mean_absolute_difference_as_percent_of_the_mean_size": 0.2, "mean_absolute_difference_in_changes_between_members_as_percent_of_their_mean_size": 7.7}}}, {"quantity": "shift of the named atom's line from the free molecule's, in eV", "methods_and_checks": ["Plane-wave PAW DFT in VASP 6.6.1, as the difference of total energies with and without a core hole, corrected on a surface for the hole's periodic images. Each functional takes the same structure, which r²SCAN+rVV10 in our DFT code relaxed, mostly from a learned potential's proposal. Each element's binding energies are tied to one measured line, so the functionals' agreement on their size shows little, and it's their changes between members that test them. The runs have a frozen core, and on our test molecules r²SCAN's 2p shifts of Al, Si, P and S were on average 6 to 7% larger than all-electron PySCF's, by up to 0.6 eV, and some metals' were off by as large a share or more. A small shift whose initial- and final-state parts nearly cancel can be off by a larger one. A member with unlike atoms of an element gives the sort that its note names. Unless the quantity names an element, that atom can be of another element from one member to the next, as the one that binds comes first. Outside metals each face has its own zero, its vacuum level, so a change of binding energy between faces includes that of their potentials, and spectra wouldn't show it as it stands. Members can differ in their site and coverage, and their own records have the known errors."], "members": [{"member": "SiMe4", "note": "2p3/2 of Si in SiMe4 (which has no bond to the surface), bonded to 4 C; counted from free SiMe4's Si bonded to 4 C; its sort is unchecked against measurements", "r²SCAN": 0.49, "HSE06": 0.52, "PBEsol": 0.38}, {"member": "SiMe3Cl", "note": "2p3/2 of Si in SiMe3Cl, bonded to 3 C and Cl; counted from free SiMe3Cl's Si bonded to 3 C and Cl; its sort is unchecked against measurements", "r²SCAN": 0.56, "HSE06": 0.62, "PBEsol": 0.45}, {"member": "SiCl4", "note": "2p3/2 of Si in SiCl4, bonded to 4 Cl, and to O of the surface; counted from free SiCl4's Si bonded to 4 Cl; its sort is unchecked against measurements", "r²SCAN": -0.89, "HSE06": -0.8, "PBEsol": -1.0}], "agreement": {"margin": 0.1, "all methods": {"on_each_member's_sign": {"agree": 3, "disagree": 0}, "on_each_pair's_order": {"agree": 2, "disagree": 0, "too_close_to_tell": 1}}, "HSE06 against r²SCAN": {"on_each_member's_sign": {"agree": 3, "disagree": 0}, "on_each_pair's_order": {"agree": 2, "disagree": 0, "too_close_to_tell": 1}, "mean_difference": 0.06, "mean_absolute_difference_as_percent_of_the_mean_size": 9.3, "mean_absolute_difference_in_changes_between_members_as_percent_of_their_mean_size": 4.1}, "PBEsol against r²SCAN": {"on_each_member's_sign": {"agree": 3, "disagree": 0}, "on_each_pair's_order": {"agree": 2, "disagree": 0, "too_close_to_tell": 1}, "mean_difference": -0.11, "mean_absolute_difference_as_percent_of_the_mean_size": 17.0, "mean_absolute_difference_in_changes_between_members_as_percent_of_their_mean_size": 0.0}}}, {"quantity": "C 1s binding energy from the clean face's vacuum level, in eV", "methods_and_checks": ["Plane-wave PAW DFT in VASP 6.6.1, as the difference of total energies with and without a core hole, corrected on a surface for the hole's periodic images. Each functional takes the same structure, which r²SCAN+rVV10 in our DFT code relaxed, mostly from a learned potential's proposal. Each element's binding energies are tied to one measured line, so the functionals' agreement on their size shows little, and it's their changes between members that test them. The runs have a frozen core, and on our test molecules r²SCAN's 2p shifts of Al, Si, P and S were on average 6 to 7% larger than all-electron PySCF's, by up to 0.6 eV, and some metals' were off by as large a share or more. A small shift whose initial- and final-state parts nearly cancel can be off by a larger one. A member with unlike atoms of an element gives the sort that its note names. Unless the quantity names an element, that atom can be of another element from one member to the next, as the one that binds comes first. Outside metals each face has its own zero, its vacuum level, so a change of binding energy between faces includes that of their potentials, and spectra wouldn't show it as it stands. Members can differ in their site and coverage, and their own records have the known errors."], "members": [{"member": "SiMe4", "note": "1s of C in SiMe4 (which has no bond to the surface), bonded to 3 H and Si; the mean of 3 at 290.16 and 1 at 290.27 in r²SCAN; its sort is unchecked against measurements", "r²SCAN": 290.19, "HSE06": 290.24, "PBEsol": 290.14}, {"member": "SiMe3Cl", "note": "1s of C in SiMe3Cl, bonded to 3 H and Si; its sort is unchecked against measurements", "r²SCAN": 290.2, "HSE06": 290.28, "PBEsol": 290.16}], "agreement": {"margin": 0.1, "all methods": {"on_each_member's_sign": {"agree": 2, "disagree": 0}, "on_each_pair's_order": {"agree": 0, "disagree": 0, "too_close_to_tell": 1}}, "HSE06 against r²SCAN": {"on_each_member's_sign": {"agree": 2, "disagree": 0}, "on_each_pair's_order": {"agree": 0, "disagree": 0, "too_close_to_tell": 1}, "mean_difference": 0.065, "mean_absolute_difference_as_percent_of_the_mean_size": 0.0, "mean_absolute_difference_in_changes_between_members_as_percent_of_their_mean_size": null}, "PBEsol against r²SCAN": {"on_each_member's_sign": {"agree": 2, "disagree": 0}, "on_each_pair's_order": {"agree": 0, "disagree": 0, "too_close_to_tell": 1}, "mean_difference": -0.045, "mean_absolute_difference_as_percent_of_the_mean_size": 0.0, "mean_absolute_difference_in_changes_between_members_as_percent_of_their_mean_size": null}}}, {"quantity": "Cl 2p3/2 binding energy from the clean face's vacuum level, in eV", "methods_and_checks": ["Plane-wave PAW DFT in VASP 6.6.1, as the difference of total energies with and without a core hole, corrected on a surface for the hole's periodic images. Each functional takes the same structure, which r²SCAN+rVV10 in our DFT code relaxed, mostly from a learned potential's proposal. Each element's binding energies are tied to one measured line, so the functionals' agreement on their size shows little, and it's their changes between members that test them. The runs have a frozen core, and on our test molecules r²SCAN's 2p shifts of Al, Si, P and S were on average 6 to 7% larger than all-electron PySCF's, by up to 0.6 eV, and some metals' were off by as large a share or more. A small shift whose initial- and final-state parts nearly cancel can be off by a larger one. A member with unlike atoms of an element gives the sort that its note names. Unless the quantity names an element, that atom can be of another element from one member to the next, as the one that binds comes first. Outside metals each face has its own zero, its vacuum level, so a change of binding energy between faces includes that of their potentials, and spectra wouldn't show it as it stands. Members can differ in their site and coverage, and their own records have the known errors."], "members": [{"member": "SiMe3Cl", "note": "2p3/2 of Cl in SiMe3Cl, bonded to Si, and to Zn of the surface; its sort is unchecked against measurements", "r²SCAN": 206.2, "HSE06": 206.24, "PBEsol": 206.06}, {"member": "SiCl4", "note": "2p3/2 of Cl in SiCl4, bonded to Si, and to Zn of the surface; its sort is unchecked against measurements", "r²SCAN": 205.59, "HSE06": 205.64, "PBEsol": 205.49}], "agreement": {"margin": 0.1, "all methods": {"on_each_member's_sign": {"agree": 2, "disagree": 0}, "on_each_pair's_order": {"agree": 1, "disagree": 0}}, "HSE06 against r²SCAN": {"on_each_member's_sign": {"agree": 2, "disagree": 0}, "on_each_pair's_order": {"agree": 1, "disagree": 0}, "mean_difference": 0.045, "mean_absolute_difference_as_percent_of_the_mean_size": 0.0, "mean_absolute_difference_in_changes_between_members_as_percent_of_their_mean_size": 1.6}, "PBEsol against r²SCAN": {"on_each_member's_sign": {"agree": 2, "disagree": 0}, "on_each_pair's_order": {"agree": 1, "disagree": 0}, "mean_difference": -0.12, "mean_absolute_difference_as_percent_of_the_mean_size": 0.1, "mean_absolute_difference_in_changes_between_members_as_percent_of_their_mean_size": 6.6}}}, {"quantity": "shift from the substrate's own line, of a surface atom that the species has changed, in eV", "methods_and_checks": ["Plane-wave PAW DFT in VASP 6.6.1, as the difference of total energies with and without a core hole, corrected on a surface for the hole's periodic images. Each functional takes the same structure, which r²SCAN+rVV10 in our DFT code relaxed, mostly from a learned potential's proposal. Each element's binding energies are tied to one measured line, so the functionals' agreement on their size shows little, and it's their changes between members that test them. The runs have a frozen core, and on our test molecules r²SCAN's 2p shifts of Al, Si, P and S were on average 6 to 7% larger than all-electron PySCF's, by up to 0.6 eV, and some metals' were off by as large a share or more. A small shift whose initial- and final-state parts nearly cancel can be off by a larger one. A member with unlike atoms of an element gives the sort that its note names. Unless the quantity names an element, that atom can be of another element from one member to the next, as the one that binds comes first. Outside metals each face has its own zero, its vacuum level, so a change of binding energy between faces includes that of their potentials, and spectra wouldn't show it as it stands. Members can differ in their site and coverage, and their own records have the known errors."], "members": [{"member": "SiMe3Cl", "note": "2p3/2 of surface Zn bonded to 3 O, and to Cl of the species; its sort is unchecked against measurements", "r²SCAN": 0.5, "HSE06": 0.51, "PBEsol": 0.5}, {"member": "SiCl4", "note": "1s of surface O bonded to 3 Zn, and to Si of the species; its sort is unchecked against measurements", "r²SCAN": 1.33, "HSE06": 1.33, "PBEsol": 1.32}], "agreement": {"margin": 0.1, "all methods": {"on_each_member's_sign": {"agree": 2, "disagree": 0}, "on_each_pair's_order": {"agree": 1, "disagree": 0}}, "HSE06 against r²SCAN": {"on_each_member's_sign": {"agree": 2, "disagree": 0}, "on_each_pair's_order": {"agree": 1, "disagree": 0}, "mean_difference": 0.005, "mean_absolute_difference_as_percent_of_the_mean_size": 0.5, "mean_absolute_difference_in_changes_between_members_as_percent_of_their_mean_size": 1.2}, "PBEsol against r²SCAN": {"on_each_member's_sign": {"agree": 2, "disagree": 0}, "on_each_pair's_order": {"agree": 1, "disagree": 0}, "mean_difference": -0.005, "mean_absolute_difference_as_percent_of_the_mean_size": 0.5, "mean_absolute_difference_in_changes_between_members_as_percent_of_their_mean_size": 1.2}}}]}